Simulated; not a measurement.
{"formula": "SmZn3P3", "space_group": "P6_3/mmc", "property": "lattice thermal conductivity", "of": {"temperature_K": 300}, "method": {"name": "harmonic phonons by finite displacements in r²SCAN", "program": "Our DFT code for the forces and phonopy 4.13 for the interpolation, with our own scripts for the force constants and sums", "known_error": "In our tests of r²SCAN, 11 of 136 crystals with a measured structure had an imaginary mode, and in 7 crystals whose lowest mode was at 20i to 73i cm⁻¹, VASP's lay within 9 cm⁻¹ of it."}, "notes": ["Our tests of these vibrations against measurement had no crystal with a partly filled 4f shell in the core.", "The remaining notes are on the crystal's structure and ground state.", "Sm is calculated as trivalent, with its 4f electrons held in the core, so their moment and levels are left out. Its PAW file is pslibrary's, regenerated with an added f projector that was set by agreement with VASP.", "Sm's empty 4f level may really lie below the conduction band, and narrow the gap."], "caution": "Some of these results are doubtful; see the notes after them.", "structure": {"cell": {"a": 4.001, "c": 19.919}, "sites": [["Sm", "2a", 0, 0, 0], ["Zn", "2c", "1/3", "2/3", 0.25], ["Zn", "4f", "1/3", "2/3", 0.6296], ["P", "2d", "1/3", "2/3", 0.75], ["P", "4f", "1/3", "2/3", 0.087]], "relaxed_in": "r²SCAN", "starting_structure": "a calculated one from the Materials Project"}, "values": {"conductivity_W_per_m_K": null}, "ground_state": {"method": "r²SCAN", "program": "our DFT code", "energy_above_hull_meV_per_atom": 0, "magnetic_order_without_4f_moments": "none"}, "notes_on_the_results": {"notes": ["No conductivity was calculated, since the Boltzmann equation needs every phonon to be real.", "With so small a gap the electrons are smeared by 0.15 eV, as a metal's are, which can put some of them across it.", "There are imaginary modes at 2 of the 4 wavevectors that were calculated. The lowest calculated mode is 19i cm⁻¹ at Γ. It has 62% of its kinetic energy on Zn and 31% on P, and moves the atoms mostly perpendicular to c. So the crystal would probably distort at 0 K, unless zero-point motion prevents it. Heat can make such a structure stable, which harmonic phonons can't show.", "The remaining notes are on the crystal's structure and ground state.", "In r²SCAN, a gap as narrow as this crystal's is often half the real one, or less."]}, "run_times": {"this_property": ["Our DFT code, r²SCAN single point (14 atoms, 200 k-points): 24 s on 4 vCPUs (AMD EPYC).", "Our DFT code, r²SCAN single point, 44 runs: from 20 s (14 atoms, 200 k-points) to 3.8 min (28 atoms, 384 k-points) on 16 vCPUs (AMD EPYC), summing to 50 min.", "phonopy, phonon spectrum and thermal properties from given force constants (14 atoms): 3 s on 4 vCPUs (AMD EPYC).", "phonopy, phonon density of states from given force constants (14 atoms): 2 s on 4 vCPUs (AMD EPYC).", "Together these used 13 vCPU-hours."]}}